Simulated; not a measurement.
{"formula": "MgMoRh2", "space_group": "P4/mmm", "property": "plasma frequency and Fermi velocity", "method": {"name": "r²SCAN", "program": "The DFT code and BoltzTraP2 26.3.1", "known_error": "In our tests on 28 metals, its plasma frequencies missed the measured ones by 13% in the median and were mostly too high, most of all in the magnets Fe and FeSn, at 1.7 and 2.6 times the measured."}, "notes": ["BoltzTraP2 interpolated the bands from 765 irreducible k-points. The sums over the Fermi surface are at 300 K, without spin–orbit coupling. The plasma frequency is Drude's, unscreened. All electrons are taken to have one mean free path λ, which isn't calculated. Correlations that make electrons heavier are left out."], "structure": {"cell": {"a": 2.863, "c": 7.162}, "sites": [["Mg", "1a", 0, 0, 0], ["Mo", "1b", 0, 0, 0.5], ["Rh", "2h", 0.5, 0.5, 0.2543]], "relaxed_in": "r²SCAN", "starting_structure": "a calculated one from the Alexandria database"}, "values": {"plasma_frequency_eV": 6.29, "rms_fermi_velocity_1e5_m_per_s": 5.97, "resistivity_times_mean_free_path_1e-16_ohm_m2": 7.68, "lowest_plasma_frequency_eV": 6.19, "highest_plasma_frequency_eV": 6.49, "resistivity_times_mean_free_path_along_best_axis_1e-16_ohm_m2": 7.35, "resistivity_times_mean_free_path_along_worst_axis_1e-16_ohm_m2": 7.86}, "ground_state": {"method": "r²SCAN", "program": "dft", "energy_above_hull_meV_per_atom": 34, "magnetic_order": "none"}, "notes_on_the_results": {"notes": ["The plasma frequency is 6.19 eV in the ab plane and 6.49 along c, with a root mean square of 6.29. On their own k-mesh, these sums have 0.62 states per eV and atom at the Fermi level.", "The resistivity times λ is 7.86 × 10⁻¹⁶ Ω m² in the ab plane and 7.35 along c, with a harmonic mean of 7.68."]}, "run_times": {"this_property": ["r²SCAN single point with band energies, 5 runs (4 atoms, 726 k-points): from 8 s (bands at 135 k-points) to 13 s (bands at 765 k-points) on 4 vCPUs (AMD EPYC), summing to 54 s.", "BoltzTraP2, band interpolation and Boltzmann transport, 3 runs (4 atoms): from 14 s (6 bands, 135 irreducible k-points) to 18 s (7 bands, 765 irreducible k-points) on 4 vCPUs (Intel Xeon), summing to 47 s.", "Together these used 6.7 vCPU-minutes."]}}